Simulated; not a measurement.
{"step": "AlH(dmap)* → AlH* + dmap*", "abbreviations": {"dmap": "1-dimethylamino-2-propoxide, C5H12NO"}, "face": "Cu(111)", "about": "Part of a network of reactions for the thermal atomic layer deposition of Cu on itself. The slab was cut from the crystal at rev-vdW-DF2's lattice (a = 3.608 Å), and is 6.2 Å thick, with its lowest 50% of atoms held. In rev-vdW-DF2's tests of this slab with Cl, CO and an adatom, a finer k-mesh than the energies' moved an energy of adsorption by up to 0.02 eV (1.4%), a wider cell (where the site was the same) by 0.03 eV (2.2%), and more held layers by 0.04 eV (3.0%), where the percentages are of those energies' mean size.", "method": "Plane-wave PAW DFT in our DFT code. rev-vdW-DF2 made the structures and vibrations, from starts that learned potentials proposed, and r²SCAN+rVV10, optB88-vdW and RPBE are single points on those structures. optB88-vdW is close kin to rev-vdW-DF2, so their agreement shows little, and RPBE has no dispersion, so it binds large fragments too weakly. A star marks what is adsorbed. Each fragment is alone in its cell on a clean face, where a film that grows is crowded and rough. Energies are electronic, with no zero-point energy unless they say so. The slab is Cu64, with its lowest 32 atoms held, in a cell of 0.90 nm² by 25 Å, with a dipole correction. Its k-mesh is 2×2 shifted for structures and 4×4 shifted for energies, which are extrapolated from a Gaussian smearing of 0.2 eV. Each energy had a search for lower electronic states. rev-vdW-DF2's also tested for a magnet, and the other methods have spin only where it found one. Wavenumbers are with the slab held still, so by the reduced mass the stretch of a bond to one of its atoms is too low, by up to about half where that atom is much the lighter. Reactants and products are each at their lowest found, and apart, from runs that aren't among those timed here. Atoms count as bonded within 1.22 times the sum of their covalent radii plus 0.1 Å, and hollows of different stacking aren't told apart.", "search": "The learned potential PET-MAD began 32 scans, and refined the lowest, which it also tried at 24 other places. Another learned potential climbed from 32 copies of the lowest tops. DFT tried 4 of the lowest paths, and a lower one may exist. Moves between sites and conformers are taken to be faster than the step. One calculator jumped between all these structures, which is the likely cause of any warning on its trajectory's energy.", "known_errors": ["Against 15 barriers of small molecules on Ru, Rh, Ir and NiAl, derived from measurements (three are those of functionals that match molecular beams, one of them RPBE), the mean absolute error was 0.41 eV (46% of the mean size) in rev-vdW-DF2, 0.50 (55%) in r²SCAN+rVV10, 0.35 (39%) in optB88-vdW and 0.16 (18%) in RPBE. On average rev-vdW-DF2 put the 7 from the gas 0.56 eV (77%) too low, the 5 splittings on the surface 0.29 eV (31%) too low and the 3 recombinations 0.28 eV (22%) too high. In rev-vdW-DF2, 29 differences between them of over 0.2 eV (0.87 on average) were 58% off, and 86% had the right sign. So rev-vdW-DF2 missed our pass mark (0.2 eV and 25%, with differences under 50% off and 85% right in sign). RPBE met it. Trends between faces are barely tested. No measured case had a halogen, a precursor or a large ligand, or was on Mo or a silicide.", "In all 26 whole reactions that were checked against tabulated enthalpies (of metal halides, carbonyls and RuO₄), all four methods put the way from the gaseous precursor to the film too far uphill, by a mean 1.6 to 1.9 eV a molecule (47% to 57% of the mean size). Their spread doesn't show this error, and how it's shared among the steps is unknown.", "A random 162 steps were searched again on PET-MAD alone, about three times as hard and from another seed. In rev-vdW-DF2 its top was over 0.1 eV lower (about 14% of a typical barrier) in 24, and that much higher in 11. Only 10 of the lower ones were converged saddles that lead to the products, and those were at most 0.5 eV lower.", "As a test of the program alone, VASP made r²SCAN+rVV10 single points on the same structures for 1099 steps of smaller fragments without spin. Its barriers differed from our DFT code's by a mean 0.004 eV (0.6% of their mean size), and by at most 0.03."], "outcome": "The top is a saddle that was converged on DFT's forces, with a negative curvature along its mode. DFT relaxations from its two sides gave the structures before and after it. Those could stop at 0.05 eV/Å, so either may be a shelf and no true minimum. It's the highest point of a path of several stages, not all of which DFT followed.", "top_above_the_reactants_eV": {"rev-vdW-DF2": 1.73, "r²SCAN+rVV10": 1.68, "optB88-vdW": 1.69, "RPBE": 2.33, "range": "0.65 eV, 35% of their mean size (0.05 eV without RPBE)"}, "reaction_energy_eV": {"rev-vdW-DF2": 1.37, "r²SCAN+rVV10": 1.23, "optB88-vdW": 1.35, "RPBE": 2.03, "range": "0.80 eV, 54% of their mean size (0.14 eV without RPBE)", "signs": "agree"}, "rates": {"about": "By transition-state theory, at kT/h over the highest in free energy of the top and the two sides, with no tunnelling, diffusion or count of equivalent paths. Where two fragments meet, a constant is per site, and is to be multiplied by both coverages. The adsorbate's atoms vibrate harmonically on a rigid slab, with imaginary modes and those under 50 cm⁻¹ raised to that, which understates the entropy of what is loosely bound.", "°C": [200, 300, 400], "forward": {"rev-vdW-DF2_zero_point_change_to_the_top_eV": -0.08, "rev-vdW-DF2_prefactor_over_the_top_at_300_°C_per_s": "2.5e+12", "log10_rate_constant_per_s": {"rev-vdW-DF2": [-5.3, -2.1, 0.1], "r²SCAN+rVV10": [-4.7, -1.7, 0.5], "optB88-vdW": [-4.9, -1.8, 0.4], "RPBE": [-11.7, -7.4, -4.4], "range": [7.0, 5.7, 4.9], "range_without_RPBE": [0.6, 0.4, 0.4]}}, "backward": {"rev-vdW-DF2_zero_point_change_to_the_top_eV": -0.03, "rev-vdW-DF2_prefactor_over_the_top_at_300_°C_per_s": "4.9e+12", "log10_rate_constant_per_s": {"rev-vdW-DF2": [9.2, 9.8, 10.2], "r²SCAN+rVV10": [8.2, 9.0, 9.6], "optB88-vdW": [9.3, 9.9, 10.4], "RPBE": [9.7, 10.3, 10.7], "range": [1.5, 1.3, 1.1], "range_without_RPBE": [1.1, 0.9, 0.8]}}}, "in_rev-vdW-DF2": {"apart": {"AlH(dmap)*": "Al to 3 Cu; H to 1 Cu", "AlH*": "Al to 3 Cu", "dmap*": "O to 3 Cu; N to 1 Cu"}, "along_the_path": {"before": {"eV_against_the_top_on_the_structures_mesh": -1.0, "parting_Al1–O8_Å": 1.78, "bonded": "Al to 4 Cu; O to 1 Cu"}, "top": {"eV_against_the_top_on_the_structures_mesh": 0.0, "parting_Al1–O8_Å": 3.63, "bonded": "Al to 3 Cu; O to 2 Cu; N to 1 Cu"}, "after": {"eV_against_the_top_on_the_structures_mesh": -0.3, "parting_Al1–O8_Å": 5.05, "bonded": "Al to 3 Cu; O to 3 Cu; N to 1 Cu"}}, "at_the_top": {"bonds_to_the_slab_Å": {"Al1–Cu(s)": [2.35, 2.37, 2.59], "O8–Cu(s)": [1.99, 2.02], "N12–Cu(s)": [2.3]}, "own_bonds_Å": {"C2–C6": 1.52, "C6–O8": 1.42, "C6–C9": 1.53, "C9–N12": 1.49, "N12–C13": 1.48, "N12–C17": 1.48, "Al1–H21": 1.6}, "bader_charge_e": 0.32, "bader_charges_e": {"Al1": 1.56, "C2": 0.02, "C6": 0.51, "O8": -1.07, "C9": 0.29, "N12": -0.92, "C13": 0.29, "C17": 0.29}, "work_function_eV": {"clean": 5.02, "with_it": 3.92}, "d_band_centre_of_the_bonded_atoms_when_clean_eV": -2.44, "largest_move_of_a_slab_atom_Å": 0.25, "wavenumbers_cm-1": "41 44 66 76 90 134 147 171 191 198 232 262 286 295 316 344 361 370 417 440 456 531 533 820 851 900 914 982 1001 1036 1072 1079 1100 1140 1157 1214 1260 1269 1306 1341 1352 1382 1402 1418 1420 1426 1430 1439 1440 1444 1800 2698 2867 2869 2876 2927 2971 2974 2978 2999 3008 3010 3017", "structure_Å": "Al1 0.00 0.00 1.85; C2 4.65 0.22 3.69; H3 3.69 0.48 4.18; H4 5.35 -0.13 4.46; H5 5.06 1.14 3.24; C6 4.43 -0.83 2.61; H7 5.43 -1.09 2.18; O8 3.61 -0.28 1.59; C9 3.79 -2.10 3.17; H10 3.98 -2.18 4.26; H11 2.70 -2.01 3.02; N12 4.22 -3.38 2.54; C13 5.58 -3.71 3.02; H14 6.30 -2.95 2.69; H15 5.89 -4.68 2.60; H16 5.60 -3.77 4.13; C17 3.31 -4.44 3.01; H18 3.63 -5.41 2.60; H19 2.29 -4.24 2.67; H20 3.32 -4.50 4.12; H21 0.02 0.02 3.46; Cu(s) 1.55 0.94 0.01; Cu(s) -0.95 0.98 -0.06; Cu(s) 0.37 -1.35 -0.05; Cu(s) 2.90 -1.32 0.06; Cu(s) 4.23 0.94 0.10; Cu(s) 4.21 -3.49 0.25"}}, "doubts": ["Some of these results are doubtful; see the notes after them."], "notes_on_the_results": {"doubts": ["On a rigid slab the saddle has no imaginary mode, so its lowest one is left out of the rates."]}, "run_times": ["a search for a fragment's poses with the learned potential PET-MAD (85 atoms): 858 s on 16 vCPUs (AMD EPYC).", "a search for a step's saddles with the learned potential PET-MAD (85 atoms): 2,066 s on 16 vCPUs (AMD EPYC).", "rev-vdW-DF2 search for a saddle and its ends in our DFT code, with the learned potential PET-MAD choosing the steps, 2 runs (85 atoms): 2,341 to 7,966 s each on 16 vCPUs (Intel Xeon).", "rev-vdW-DF2 relaxation of a slab in our DFT code (64 atoms): 33 s on 16 vCPUs (AMD EPYC).", "rev-vdW-DF2 single point on a slab in our DFT code, with a search for lower electronic states, 3 runs (64 to 85 atoms): 22 to 617 s each on 16 vCPUs (AMD EPYC, Intel Xeon).", "r²SCAN+rVV10 single point on a slab in our DFT code, with a search for lower electronic states, 2 runs (64 to 85 atoms): 210 to 649 s each on 16 vCPUs (AMD EPYC, Intel Xeon).", "optB88-vdW single point on a slab in our DFT code, with a search for lower electronic states, 2 runs (64 to 85 atoms): 73 to 173 s each on 16 vCPUs (Intel Xeon).", "RPBE single point on a slab in our DFT code, with a search for lower electronic states, 2 runs (64 to 85 atoms): 48 to 50 s each on 16 vCPUs (AMD EPYC).", "searches for saddles and their ends with a learned potential, and not DFT (85 atoms): 30 s on one shared H100.", "rev-vdW-DF2 force constants of an adsorbate by finite differences in our DFT code, 4 runs (85 atoms): 447 to 1,475 s each on 16 vCPUs (AMD EPYC, Intel Xeon)."]}